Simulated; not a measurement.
{"formula": "LaIrPtGa2", "space_group": "P4/nmm", "property": "orbital make-up of the electronic states", "method": {"name": "r²SCAN, with Löwdin's projections of the states", "program": "our DFT code", "known_error": "In our tests on 61 crystals, our DFT code and VASP agreed within 0.05 eV on a centre and 1 point on a share nine times in ten, but another choice of orbitals often changes a share by 10 to 60% of itself, and typically moves a centre by 0.1 eV, or by 0.3 for an early metal's d and 0.7 for a metal's p."}, "notes": ["Our DFT code projects the states on free atoms' orbitals, made orthogonal by Löwdin's method, and our own script averages over energy, so counts and shares are approximate.", "A shell's centre is the mean energy of the middle 80% of its filled states, over all its element's atoms, and its marks are the means around their 10% and 90% points. Its count includes its share of the bonds, so a formally empty shell has one too.", "Energies are from the Fermi level, and states are counted down to −12 eV, or −17 for La 5d, Ga 4s and Ga 4p. A shell may have gaps between its marks, so its centre is a mean and needn't be a level. Weight in a distant band can pull a mark far out, and the centre too.", "Densities of states are of both spins, and are converged to about 5%, except beside narrow peaks and in dips. Those at the Fermi level are averaged over about 0.1 eV, so beside a steep edge they take in its tail.", "The rest of the states lies in shells that aren't named, such as most elements' outer s, or in no orbital, as between the atoms. Most metals' empty p shells aren't projected on, so their neighbours' counts and shares take in part of that weight.", "The d shell of La is wide enough to take in part of the neighbours' states, so its weight in the filled states and at the Fermi level can be too high.", "The f shell of La is empty in the free atom, so its count is mixed in from other states, and its weight in the filled states and at the Fermi level depends much on the projection.", "These states are calculated without spin–orbit coupling, which would split Ir 5d and Pt 5d."], "values": {"filled_shells": {"La 5d": {"electrons_per_atom": 2.0, "centre_eV": -2.95, "lower_mark_eV": -7.2, "upper_mark_eV": -0.4}, "La 4f": {"electrons_per_atom": 0.2, "centre_eV": -2.07, "lower_mark_eV": -4.8, "upper_mark_eV": -0.3}, "Ir 5d": {"electrons_per_atom": 8.0, "centre_eV": -2.75, "lower_mark_eV": -4.8, "upper_mark_eV": -1.3}, "Pt 5d": {"electrons_per_atom": 8.9, "centre_eV": -3.65, "lower_mark_eV": -5.1, "upper_mark_eV": -2.3}, "Ga 4s": {"electrons_per_atom": 1.1, "centre_eV": -6.95, "lower_mark_eV": -9.0, "upper_mark_eV": -1.8}, "Ga 4p": {"electrons_per_atom": 2.1, "centre_eV": -3.34, "lower_mark_eV": -6.5, "upper_mark_eV": -0.5}}, "states_at_the_fermi_level_per_eV_per_atom": 0.47, "mean_states_per_eV_per_atom_in_ranges_from_the_fermi_level": {"−1.5 to 0 eV": 0.46, "−0.3 to 0 eV": 0.44, "0 to 0.3 eV": 0.52, "0 to 1.5 eV": 0.5}, "shares_at_the_fermi_level_percent": {"Ga 4p": 37, "La 5d": 28, "Pt 5d": 10, "Ir 5d": 10, "Ga 4s": 4, "La 4f": 4, "the rest": 8}, "states_at_the_fermi_level_per_eV_per_atom_of_its_element": {"La 5d": 0.65, "La 4f": 0.086, "Ir 5d": 0.23, "Pt 5d": 0.24, "Ga 4s": 0.046, "Ga 4p": 0.44}}, "structure": {"origin_choice": 2, "cell": {"a": 4.343, "c": 10.17}, "sites": [["La", "2c", 0.25, 0.25, 0.2392], ["Ir", "2a", 0.75, 0.25, 0], ["Pt", "2c", 0.25, 0.25, 0.6308], ["Ga", "2b", 0.75, 0.25, 0.5], ["Ga", "2c", 0.25, 0.25, 0.8782]], "relaxed_in": "r²SCAN", "starting_structure": "a calculated one from the Open Quantum Materials Database"}, "ground_state": {"method": "r²SCAN", "program": "our DFT code", "energy_above_hull_meV_per_atom": 0, "magnetic_order": "none"}, "notes_on_the_results": {"notes": ["Within 1.5 eV of the Fermi level the density of states, per eV and atom and averaged over about 0.1 eV, is highest (0.60) at +0.70 eV. Within 1.5 eV of the Fermi level it is lowest (0.41) at −0.35 eV."]}, "run_times": {"this_property": ["Our DFT code, r²SCAN single point with density of states (10 atoms, 256 k-points, 1,575-point k-mesh for the density of states): 24 s on 16 vCPUs (AMD EPYC)."]}}